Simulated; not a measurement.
{"formula": "CeYbS3", "space_group": "Cmcm", "property": "a calculation that gave no result", "of": {"calculation": "small strains"}, "method": {"name": "small strains, for the crystal as relaxed in r²SCAN", "program": "The DFT code for the ground state"}, "notes": ["The remaining notes are on the crystal's structure and ground state.", "r²SCAN leaves the 4f electron of trivalent Ce at the Fermi level, which can make an insulator a metal. A partly filled 4f shell has several states in r²SCAN, and a calculation can end in one that is up to 0.1 eV per atom above the lowest. r²SCAN binds trivalent Yb too weakly, by about 0.6 eV for each Yb atom beyond its usual error, and divalent YbCl₂ by 0.4, in our tests against measurement. It also puts Yb's filled 4f levels too high, which narrows the gap of a compound of divalent Yb or closes it.", "r²SCAN can give a metal moments that are too large, or that the real one lacks, and can choose the wrong order."], "caution": "The crystal's structure or ground state is in some doubt; see the notes after the results.", "structure": {"cell": {"a": 3.898, "b": 12.758, "c": 9.374}, "sites": [["Ce", "4c", 0, 0.2516, 0.25], ["Yb", "4a", 0, 0, 0], ["S", "4c", 0, 0.9049, 0.25], ["S", "8f", 0, 0.3565, 0.566]], "relaxed_in": "r²SCAN", "starting_structure": "a calculated one from the Materials Project"}, "ground_state": {"method": "r²SCAN", "program": "dft", "energy_above_hull_meV_per_atom": 0, "magnetic_order": "antiferromagnetic"}, "notes_on_the_results": {"notes": ["A strained cell's electrons did not reach self-consistency.", "The remaining notes are on the crystal's structure and ground state.", "With an open 4f shell on Yb, the crystal may really have a gap: in our tests r²SCAN left none in NaYbS₂, to which HSE06 gave 2.2 eV."]}, "run_times": {"this_calculation": ["r²SCAN relaxation in a fixed cell for the elastic constants, with its SCF unconverged, 5 runs (20 atoms, 210 k-points, spin-polarised): 6.2 to 14 min each on 16 vCPUs (AMD EPYC), summing to 45 min.", "r²SCAN relaxation in a fixed cell for the elastic constants (20 atoms, 210 k-points, spin-polarised, 4 steps): 16 min on 16 vCPUs (AMD EPYC).", "Together these used 16 vCPU-hours."]}}